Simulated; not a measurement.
{"formula": "CaZrO3", "space_group": "Pnma", "property": "band gap under pressure", "method": {"name": "r²SCAN, from cells of slightly less and more volume with the shape and atoms relaxed, at 0 K", "program": "dft", "known_error": "In our tests of r²SCAN on nine mostly stiff crystals without moments, the gap's dE/d ln V was on average 1.0 eV from the measured one and its dE/dP 7 meV per GPa, though a soft crystal's error per GPa can be many times that."}, "notes": ["The remaining notes are on the crystal's structure and ground state.", "The gap in r²SCAN is typically 20 to 30% too narrow, by our tests."], "caution": "The crystal's structure or ground state is in some doubt; see the notes after the results.", "structure": {"cell": {"a": 5.77, "b": 8.013, "c": 5.579}, "sites": [["Ca", "4c", 0.0516, 0.25, 0.4861], ["Zr", "4a", 0, 0, 0], ["O", "4c", 0.4583, 0.25, 0.6079], ["O", "8d", 0.2002, 0.5573, 0.6976]], "relaxed_in": "r²SCAN", "starting_structure": "a measured one from the Crystallography Open Database"}, "values": {"gap_slope_with_pressure_meV_per_GPa": 13.4, "gap_slope_with_log_volume_eV": -2.18, "least_direct_gap_slope_with_log_volume_eV": -2.18, "hydrostatic_bulk_modulus_GPa": 163}, "measured": ["The measured bulk modulus is 154 GPa, from the cell's volume under pressure (quoted by Ardit, Journal of Physics and Chemistry of Solids, 2015).", "Crystals usually soften as they warm, so a modulus that is measured at room temperature tends to lie below the true one at 0 K.", "Measured: bulk modulus 154 GPa (GdFeO3-type perovskite, isothermal, from high-pressure compression).", "Measured: bulk modulus 154 GPa."], "ground_state": {"method": "r²SCAN", "program": "dft", "energy_above_hull_meV_per_atom": 0, "band_gap_eV": 4.58, "magnetic_order": "none"}, "notes_on_the_results": {"notes": ["With 2% less and more volume (steps of 0.02 in ln V), and the shape and atoms relaxed, the pressure changes by +3.39 and −3.14 GPa, which is a bulk modulus of 163 GPa. Each 1% of volume changes a by 0.28%, b by 0.36% and c by 0.35%.", "The r²SCAN gap changes by +42 meV when squeezed and by −45 meV when stretched, so dE/d ln V is −2.18 eV and dE/dP is 13.4 meV per GPa.", "The gap stays direct, so the least direct gap has nearly the same slope.", "The remaining notes are on the crystal's structure and ground state.", "Learned potentials relaxed some other structures of this formula and put them higher, and DFT didn't calculate them, so one may still be lower."]}, "run_times": {"this_property": ["r²SCAN relaxation in a fixed cell, 6 runs (20 atoms, 150 k-points): from 7 s (1 step) to 66 s (5 steps) on 16 vCPUs, summing to 3.4 min.", "r²SCAN single point with band energies, 3 runs (20 atoms, 36 k-points, bands at 47 k-points): 8 to 16 s each on 16 vCPUs, summing to 35 s.", "Together these used 64 vCPU-minutes."]}}